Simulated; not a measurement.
{"formula": "Ca2Ir4GaGe3", "space_group": "P-4m2", "property": "optical response and colour of a metal", "method": {"name": "r²SCAN", "program": "dft", "known_error": "In our tests on 21 metals, its reflectance near 633 nm missed the measured one by 4 percentage points in the median, but by 19 to 28 in copper, TiN and AuAl₂, and in an earlier test by 38 in VN."}, "notes": ["The spectrum is that of independent particles, without local fields or spin–orbit coupling. The free electrons' damping isn't calculated, but taken as 0.1 eV. The transitions between bands are smeared by 0.1 eV, and their lifetimes, which would smooth peaks and dips, are left out.", "A reflectance is a flat surface's at normal incidence, and the colour is that of its mirror reflection in daylight. They and ε are means over polarisations. The film is free-standing and has that mean ε, and the sunlight is AM1.5G. The sphere is far smaller than the wavelength, and a value for a range is a mean over photon energy.", "The lowest plasmon is taken as the first energy at which ε₁ rises through zero with an ε₂ under 2, or under 5 if that zero is sharp. The strongest peak of energy loss can lie far higher. Over 8 eV ε₁ often grazes zero, so the plasmon can be many eV wide, and another zero could have counted. Its energy hasn't been tested against measurement."], "values": {"unscreened_plasma_energy_of_free_electrons_eV": 4.0, "least_unscreened_plasma_energy_over_polarisations_eV": 2.89, "polarisation_of_plasmon_and_onset": "across c", "lowest_plasmon_eV": 18.55, "interband_onset_eV": null, "reflectance_percent": {"450 nm": 53, "550 nm": 51, "633 nm": 56, "650 nm": 56}, "permittivity_at_633_nm": {"ε1": -1.8, "ε2": 18}, "interband_ε2": {"0.5 eV": 63, "0.75 eV": 50, "1 eV": 33, "1.25 eV": 28, "1.5 eV": 23, "2 eV": 17, "3 eV": 10, "5 eV": 5.9}, "plasmonic_quality_−ε1/ε2_at_633_nm": 0.1, "colour_CIELAB": {"L*": 78, "a*": 4, "b*": 0, "C*": 4}, "sunlight_absorbed_by_an_opaque_piece_percent": 41, "daylight_through_a_10_nm_film_percent": 28, "width_of_hyperbolic_range_eV": 0.0, "absorption_of_a_small_sphere_in_water_um2_per_um3": {"400 to 700 nm": 19, "700 to 1350 nm": 5.6}, "mean_interband_ε2_from_800_to_2500_nm": 37}, "structure": {"cell": {"a": 4.175, "c": 10.286}, "sites": [["Ca", "2g", 0, 0.5, 0.2473], ["Ir", "1a", 0, 0, 0], ["Ir", "1b", 0.5, 0.5, 0], ["Ir", "2g", 0, 0.5, 0.633], ["Ga", "1c", 0.5, 0.5, 0.5], ["Ge", "1d", 0, 0, 0.5], ["Ge", "2g", 0, 0.5, 0.8717]], "relaxed_in": "r²SCAN", "starting_structure": "a calculated one from the Alexandria database"}, "ground_state": {"method": "r²SCAN", "program": "dft", "energy_above_hull_meV_per_atom": 18, "magnetic_order": "none"}, "notes_on_the_results": {"notes": ["The free electrons' plasma energy is 4.00 eV (4.4 across c and 2.9 along c). The plasmon is given for light polarised across c, where the crystal conducts best. That polarisation's ε₁ first rises through zero at 1.27 eV, but with an ε₂ of 20 that is too damped to count as a plasmon. The lowest zero that is sharp, or has little loss, is the plasmon at 18.55 eV.", "Up to 8 eV, the mean ε₂ of the transitions between bands has a local peak of 6.9 at 7.0 eV. For light polarised across c, the ε₂ of the transitions between bands is already over 1 at 0.3 eV, the lowest energy that is looked at, so no onset is given. A clear window, in which it stays under 1 just above the plasmon, is looked for only where the plasmon lies under 5 eV.", "At 633 nm, by axis, ε is 1.5 + 20i across c and −8.6 + 13i along c. Depending on the polarisation, it reflects 52% across c and 63% along c, a contrast of 11 points.", "The absorption of a small sphere of it in water has no strong, clear peak between 0.5 and 5 eV, but rises to 58 μm² per μm³ by 5 eV. The sphere's plasmon needs ε₁ near −3.5 and a small ε₂.", "From 1.28 eV to 2.03 eV, ε₁ is negative for one polarisation and positive for another, and that is the widest of several such stretches. But to count as hyperbolic it has to be larger in size than ε₂ in both, and no such range is 0.05 eV wide. Within that stretch it comes nearest at 1.44 eV, where ε is 2.9 + 21i across c and −22 + 31i along c."]}, "run_times": {"this_property": ["r²SCAN single point with independent-particle optics (10 atoms, 384 k-points, 192-point k-mesh for the optics, 159 bands, k·p interpolation between the k-points): 66 s on 4 vCPUs (AMD EPYC)."]}}